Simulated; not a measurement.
{"formula": "Zr5Ge4", "space_group": "Pnma", "property": "relaxed structure and formation energy", "method": {"name": "r²SCAN", "program": "dft", "known_error": "On alloys and other crystals with few anions or none in our tests, it missed measured formation enthalpies by 0.05 eV per atom and volumes by 1.5% on average. Its competing phases and elements may have used any of our builds. Put on one zero, their energies agreed within 0.13 meV per atom in nine of ten, but about one magnetic run in fifty ended in another state."}, "notes": ["A learned potential took the relaxation's first steps, and DFT finished it. No distortion of lower symmetry was looked for, except any that an order of spins or orbitals brings, so the crystal may be unstable against one.", "The hull is built from a list of measured and predicted phases of these elements, in the same method. Most of those were relaxed by a learned potential and then loosely by DFT, which in a few left the potential's cell as it was.", "In our tests the cohesive energies of 22 transition metals missed by 0.4 eV per atom on average, and a compound carries its elements' errors in proportion.", "The states at the Fermi level are averaged over about 0.1 eV.", "A label such as Zr1 counts that element's sites, in the structure's order.", "The formation energy is relative to ω-Zr (lower in r²SCAN than its usual form) and diamond Ge."], "structure": {"cell": {"a": 7.091, "b": 13.631, "c": 7.211}, "sites": [["Zr", "4c", 0.1803, 0.25, 0.0029], ["Zr", "8d", 0.0107, 0.0967, 0.3226], ["Zr", "8d", 0.146, 0.623, 0.1671], ["Ge", "4c", 0.0537, 0.25, 0.614], ["Ge", "4c", 0.3153, 0.25, 0.358], ["Ge", "8d", 0.1971, 0.0405, 0.9647]], "relaxed_in": "r²SCAN", "before_relaxation": {"source": "a guess, made by putting other elements into another crystal's structure, and relaxing or resizing it with learned potentials", "space_group": "Pnma", "cell": {"a": 7.119, "b": 13.668, "c": 7.207}, "sites": [["Zr", "4c", 0.18, 0.25, 0.002], ["Zr", "8d", 0.0099, 0.0974, 0.3249], ["Zr", "8d", 0.1487, 0.6228, 0.1694], ["Ge", "4c", 0.0525, 0.25, 0.615], ["Ge", "4c", 0.3137, 0.25, 0.3594], ["Ge", "8d", 0.1937, 0.0405, 0.9667]]}}, "values": {"formation_energy_eV_per_atom": -0.921, "energy_above_hull_meV_per_atom": 0, "cohesive_energy_eV_per_atom": 5.81, "band_gap_eV": 0.0, "states_at_fermi_level_per_eV_per_atom": 0.4, "unenhanced_sommerfeld_coefficient_mJ_per_K2_per_mol_of_atoms": 0.95, "density_g_per_cm3": 7.11, "volume_Å3_per_atom": 19.36, "magnetic_order": "none", "dimensions_of_bonding": 3, "is_polar": false, "nearest_neighbours_Å": {"Ge–Ge": 2.62, "Zr–Ge": 2.67}, "neighbours": {"Zr1": "6 Ge at 2.73 to 2.94 Å and 8 Zr at 3.14 to 3.38 Å", "Zr2": "7 Ge at 2.81 to 3.16 Å and 8 Zr at 3.34 to 3.72 Å", "Zr3": "6 Ge at 2.67 to 2.84 Å and 8 Zr at 3.14 to 3.74 Å", "Ge1": "1 Ge at 2.62 Å and 8 Zr at 2.74 to 2.98 Å", "Ge2": "1 Ge at 2.62 Å and 8 Zr at 2.73 to 3.02 Å", "Ge3": "8 Zr at 2.67 to 3.16 Å and 1 Ge at 3.05 Å"}, "lowest_mixture_of_other_formulas": [{"formula": "Zr3Ge2", "space_group": "P4/mbm", "share_of_atoms": 0.556, "formation_energy_eV_per_atom": -0.894, "structure_is_by_analogy": true}, {"formula": "ZrGe", "space_group": "Pnma", "share_of_atoms": 0.444, "formation_energy_eV_per_atom": -0.875, "structure_is_from": "the Materials Project"}], "energy_above_that_mixture_meV_per_atom": -35}, "notes_on_the_results": {"notes": ["Another structure of this formula, one from the Materials Project in space group P4_12_12, is level with the crystal, and has nearly the same volume.", "The relaxed crystal is itself among the listed phases, one built by analogy with a form of Hf₅Ge₄.", "No lower state came from starting with parallel or opposed spins."]}, "run_times": {"relaxation_and_ground_state": ["The learned potential PET-MAD, first guess at the structure, which DFT may not use (36 atoms): 10 s on 4 vCPUs (AMD EPYC).", "r²SCAN single point, 13 runs: from 8 s (36 atoms, 48 k-points, light settings) to 1.7 min (72 atoms, 24 k-points, spin-polarised, light settings) on 16 vCPUs, summing to 8.9 min.", "r²SCAN relaxation (36 atoms, 64 k-points, 7 steps): 74 s on 16 vCPUs (Intel Xeon).", "r²SCAN single point with band energies (36 atoms, 64 k-points, bands at 94 k-points): 40 s on 16 vCPUs (AMD EPYC).", "Together these used 2.9 vCPU-hours."]}}